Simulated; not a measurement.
{"formula": "Y3TaPt12", "space_group": "P4/mmm", "property": "optical response and colour of a metal", "method": {"name": "r²SCAN", "program": "dft", "known_error": "In our tests on 21 metals, its reflectance near 633 nm missed the measured one by 4 percentage points in the median, but by 19 to 28 in copper, TiN and AuAl₂, and in an earlier test by 38 in VN."}, "notes": ["The spectrum is that of independent particles, without local fields or spin–orbit coupling. The free electrons' damping isn't calculated, but taken as 0.1 eV. The transitions between bands are smeared by 0.1 eV, and their lifetimes, which would smooth peaks and dips, are left out.", "A reflectance is a flat surface's at normal incidence, and the colour is that of its mirror reflection in daylight. They and ε are means over polarisations. The film is free-standing and has that mean ε, and the sunlight is AM1.5G. The sphere is far smaller than the wavelength, and a value for a range is a mean over photon energy.", "The lowest plasmon is taken as the first energy at which ε₁ rises through zero with an ε₂ under 2, or under 5 if that zero is sharp. The strongest peak of energy loss can lie far higher. Over 8 eV ε₁ often grazes zero, so the plasmon can be many eV wide, and another zero could have counted. Its energy hasn't been tested against measurement."], "structure": {"cell": {"a": 4.063, "c": 16.27}, "sites": [["Y", "1a", 0, 0, 0], ["Y", "2g", 0, 0, 0.2514], ["Ta", "1b", 0, 0, 0.5], ["Pt", "1c", 0.5, 0.5, 0], ["Pt", "1d", 0.5, 0.5, 0.5], ["Pt", "2h", 0.5, 0.5, 0.2566], ["Pt", "4i", 0, 0.5, 0.1274], ["Pt", "4i", 0, 0.5, 0.3854]], "relaxed_in": "r²SCAN", "starting_structure": "a calculated one from the Alexandria database"}, "values": {"unscreened_plasma_energy_of_free_electrons_eV": 3.49, "polarisation_of_plasmon_and_onset": "none, as they are those of the mean ε", "lowest_plasmon_eV": 13.03, "interband_onset_eV": null, "reflectance_percent": {"450 nm": 62, "550 nm": 60, "633 nm": 56, "650 nm": 55}, "permittivity_at_633_nm": {"ε1": 22, "ε2": 31}, "interband_ε2": {"0.5 eV": 16, "0.75 eV": 14, "1 eV": 17, "1.25 eV": 26, "1.5 eV": 22, "2 eV": 32, "3 eV": 22, "5 eV": 10}, "colour_CIELAB": {"L*": 82, "a*": -1, "b*": -2, "C*": 2}, "sunlight_absorbed_by_an_opaque_piece_percent": 44, "daylight_through_a_10_nm_film_percent": 11, "width_of_hyperbolic_range_eV": 0.0, "absorption_of_a_small_sphere_in_water_um2_per_um3": {"400 to 700 nm": 7.9, "700 to 1350 nm": 2.8}, "mean_interband_ε2_from_800_to_2500_nm": 19}, "ground_state": {"method": "r²SCAN", "program": "dft", "energy_above_hull_meV_per_atom": 2, "magnetic_order": "none"}, "notes_on_the_results": {"notes": ["The mean ε₁ first rises through zero at 0.63 eV, but with an ε₂ of 19 that is too damped to count as a plasmon. The lowest zero that is sharp, or has little loss, is the plasmon at 13.03 eV.", "Up to 8 eV, the mean ε₂ of the transitions between bands has a local peak of 39 at 2.2 eV. It is already over 1 at 0.3 eV, the lowest energy that is looked at, so no onset is given. A clear window, in which it stays under 1 just above the plasmon, is looked for only where the plasmon lies under 5 eV.", "The absorption of a small sphere of it in water has no strong, clear peak between 0.5 and 5 eV, but rises to 53 μm² per μm³ by 5 eV. The sphere's plasmon needs ε₁ near −3.5 and a small ε₂.", "From 2.60 eV to 2.66 eV, ε₁ is negative for one polarisation and positive for another. But to count as hyperbolic it has to be larger in size than ε₂ in both, and no such range is 0.05 eV wide. Within that stretch it comes nearest at 2.63 eV, where ε is −1.0 + 33i across c and 1.2 + 32i along c."]}, "run_times": {"this_property": ["r²SCAN single point with independent-particle optics (16 atoms, 256 k-points, 128-point k-mesh for the optics, 292 bands, k·p interpolation between the k-points): 8.4 min on 4 vCPUs (Intel Xeon)."]}}